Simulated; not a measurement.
{"material": "amorphous Si₇₅La₁₁Mg₈K₆ oxide", "nominal_atomic_percent": {"K": 2.16, "La": 3.96, "Mg": 2.88, "O": 63.96, "Si": 27.03}, "how_its_cells_were_made": "The learned potential PET-MAD-S 1.6 cooled 6 melts of about 100 atoms (starting temperature 3900 to 4400 K) at 85 to 97 K/ps, with its pressure corrected to DFT's, to 45% of their starting temperature, and then to 300 K in a few ps. VASP, in r²SCAN+rVV10 without spin, then relaxed each glass's atoms and volume at 0 K. Springs kept the hot anions from pairing. So fast a quench leaves more disorder than a real glass has, and the composition may really crystallise or unmix.", "cell": "Number 2 of 6. One cell's values scatter about the glass's.", "atoms_in_the_cell": {"K": 2, "La": 4, "Mg": 3, "O": 64, "Si": 27}, "structure": {"method": "A learned potential's quench, last relaxed in r²SCAN+rVV10 by our DFT code.", "cubic_cell_side_angstrom": 11.183, "positions_angstrom": {"K": [[8.38, 2.6, 5.32], [4.98, 3.22, 10.3]], "La": [[10.04, 8.55, 5.54], [1.28, 8.7, 8.41], [0.14, 8.87, 1.14], [8.71, 1.17, 10.98]], "Mg": [[9.3, 5.67, 6.76], [3.65, 0.07, 8.2], [1.13, 5.16, 11.17]], "O": [[9.82, 3.14, 11.05], [9.68, 10.01, 3.7], [5.52, 9.01, 10.56], [3.42, 5.01, 8.18], [7.61, 4.97, 5.9], [7.89, 4.62, 9.85], [10.25, 9.95, 7.46], [6.42, 5.94, 8.11], [1.72, 0.0, 8.36], [10.63, 0.66, 9.34], [6.41, 1.06, 6.6], [3.54, 0.81, 4.03], [7.61, 9.3, 2.24], [8.5, 5.21, 1.1], [1.11, 9.04, 5.86], [10.54, 7.03, 7.95], [6.63, 0.16, 11.13], [10.21, 1.41, 6.87], [1.41, 7.66, 3.69], [8.3, 0.44, 8.42], [3.08, 7.16, 6.74], [3.36, 3.26, 3.11], [1.04, 6.56, 1.46], [7.38, 8.68, 4.65], [1.25, 1.79, 3.16], [9.63, 10.58, 1.16], [2.81, 0.38, 1.57], [8.4, 7.15, 9.49], [5.75, 10.85, 8.7], [3.56, 9.51, 7.49], [7.61, 3.71, 3.06], [8.08, 0.92, 2.63], [7.86, 6.63, 3.07], [7.37, 9.83, 6.87], [4.89, 2.69, 5.27], [6.08, 3.47, 7.46], [1.2, 4.79, 3.56], [10.81, 5.95, 5.38], [9.83, 3.98, 7.58], [3.94, 7.26, 9.46], [3.12, 4.97, 10.77], [6.17, 6.47, 10.64], [4.07, 1.81, 7.7], [2.24, 4.97, 5.82], [1.32, 3.7, 1.25], [10.68, 8.28, 10.26], [4.91, 5.35, 6.03], [1.64, 10.23, 3.48], [5.66, 1.92, 2.9], [4.23, 7.32, 0.91], [0.87, 2.6, 8.29], [5.53, 8.03, 6.42], [3.55, 8.91, 4.86], [7.15, 2.62, 0.76], [5.83, 5.36, 2.05], [3.98, 11.18, 10.38], [3.38, 6.1, 2.96], [8.27, 7.44, 6.63], [1.74, 1.34, 10.57], [1.51, 6.51, 9.47], [0.3, 3.33, 5.68], [5.52, 7.75, 3.06], [10.29, 5.64, 10.42], [1.75, 9.85, 11.02]], "Si": [[7.23, 6.05, 9.49], [1.78, 6.29, 2.84], [6.32, 4.96, 6.8], [3.99, 8.47, 6.39], [7.07, 8.38, 6.22], [2.99, 5.89, 9.49], [5.54, 10.59, 10.33], [5.26, 2.25, 6.79], [1.01, 1.21, 9.12], [1.97, 8.98, 4.53], [0.75, 4.83, 5.24], [2.54, 0.06, 0.01], [3.45, 5.58, 6.68], [7.45, 5.19, 2.33], [4.38, 2.2, 3.83], [7.11, 2.28, 2.29], [9.13, 4.55, 10.93], [9.88, 0.22, 7.93], [1.79, 3.28, 2.66], [4.75, 6.57, 2.24], [7.09, 8.08, 3.19], [4.96, 7.53, 10.67], [8.72, 10.52, 2.52], [6.94, 11.14, 7.65], [2.27, 0.5, 3.09], [10.89, 2.91, 7.17], [10.04, 7.02, 9.48]]}}, "density": {"method": "The volume that VASP's r²SCAN+rVV10 gave after the learned potential's quench.", "known_error": "It was 4% from the measured density (root mean square) in 45 oxide glasses and dense films.", "g_per_cm3": 2.96}, "thermal_conductivity": {"method": "Calculated by the harmonic theory of Allen and Feldman, in r²SCAN+rVV10 without spin, by our plane-wave PAW DFT code. That relaxed the cell's atoms again at its volume, to 0.003 eV/Å, and found its force constants by perturbation theory, at 500 eV and Γ. They were interpolated to 4×4×4 wavevectors, with the long-ranged forces of the Born charges. A mode's diffusivity sums its couplings to the others by the heat flux, and we gave that sum's delta function a Gaussian's standard deviation of 1.4 meV, which is four spacings of the lower half of the modes. The modes have Bose–Einstein statistics, and the structure is frozen at every temperature. Anharmonicity, the long free paths of sound waves, any electrons' heat and a film's interfaces are left out.", "known_error": "It usually reads low, and it failed its check on films. For about 55 bulk oxide glasses at room temperature, it gave a median 0.8 of the measured value, and 0.65 to 1.1 for eight in ten. About a quarter of those were measured as diffusivities, which we multiplied by our own heat capacities. For 19 oxide and nitride films the median was 0.8 too, but that range was 0.5 to 1.6, and it predicted the changes between one laboratory's films no better than assuming none. In–Zn and In–Ga–Zn oxides read 0.45 to 0.75, and no oxide of Hf or Zr could be checked. Other temperatures are nearly unchecked, and the cold values can be much lower still, as Si₃N₄'s was at 100 K.", "at_300_k_w_per_m_k": 0.787, "along_x_y_and_z_at_300_k_w_per_m_k": [0.723, 0.886, 0.752], "by_temperature_w_per_m_k": {"100 K": 0.409, "150 K": 0.554, "200 K": 0.656, "250 K": 0.731, "300 K": 0.787, "400 K": 0.865, "500 K": 0.913, "600 K": 0.945}}, "dielectric_response": {"method": "Perturbation theory in r²SCAN+rVV10 by our DFT code, on a shifted 2×2×2 mesh, with the ions' part from the harmonic modes at Γ. One soft mode can dominate that part in a cell.", "known_error": "These weren't themselves checked against measurements. In 356 oxide cells both constants were a median 2% above those of a method in VASP, whose static constant erred by about 25% against measured oxides. That one was 1.6 to 1.8 times too high for five of nine films with much La or Zr, and only 0.4 to 0.6 of the four highest measured constants, those of Nb₂O₅, SrTa₂O₆, LaLuO₃ and a bismuth borate.", "electronic_dielectric_constant": 2.51, "static_dielectric_constant": 6.74, "mean_born_charges_e": {"K": 1.21, "La": 3.85, "Mg": 2.03, "O": -1.73, "Si": 3.21}}, "run_times": ["r²SCAN+rVV10 relaxation, perturbation theory with a field and Allen–Feldman sums in our DFT code (100 atoms): 500 s on 16 vCPUs (AMD EPYC)."]}